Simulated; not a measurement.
{"formula": "Sr2AgTe3", "space_group": "Cmcm", "property": "electric field gradients and quadrupole couplings", "method": {"name": "r²SCAN+rVV10", "program": "dft", "known_error": "In our tests on 74 crystals, 83 quadrupole couplings of various elements lay typically 10% from the measured ones, and within 25% four times in five, though small ones can be far off."}, "notes": ["The gradients are for atoms at rest. Vzz is the tensor's principal value of largest size. A coupling is the size of eQVzz/h, for the isotope's tabulated quadrupole moment Q (Stone, IAEA, INDC(NDS)-0833, 2021). A site's number counts its element's sites in the structure's order.", "Spin–orbit coupling is left out, which can move the gradients at and beside Te. In our tests it moved some heavy elements' by next to nothing, and Bi's in Bi₂Se₃ by over half."], "caution": "Some of these results are doubtful; see the notes after them.", "values": {"sites": {"Ag": {"Vzz_1e21_V_per_m2": 1.99, "asymmetry": 0.52}, "Sr1": {"Vzz_1e21_V_per_m2": 0.85, "asymmetry": 0.88, "Vzz_axis": "along a", "isotope": "87Sr", "quadrupole_coupling_size_MHz": 6.28, "highest_NQR_line_MHz": 0.978}, "Sr2": {"Vzz_1e21_V_per_m2": -3.0, "asymmetry": 0.36, "Vzz_axis": "along a", "isotope": "87Sr", "quadrupole_coupling_size_MHz": 22.1, "highest_NQR_line_MHz": 3.65}, "Te1": {"Vzz_1e21_V_per_m2": -15.7, "asymmetry": 0.74}, "Te2": {"Vzz_1e21_V_per_m2": 33.1, "asymmetry": 0.1}}}, "structure": {"cell": {"a": 4.526, "b": 14.405, "c": 12.125}, "sites": [["Ag", "4c", 0, 0.4692, 0.25], ["Sr", "4a", 0, 0, 0], ["Sr", "4c", 0, 0.7538, 0.25], ["Te", "4c", 0, 0.0821, 0.25], ["Te", "8f", 0, 0.3434, 0.0731]], "relaxed_in": "r²SCAN+rVV10", "starting_structure": "a calculated one from the Alexandria database"}, "ground_state": {"method": "r²SCAN+rVV10", "program": "dft", "energy_above_hull_meV_per_atom": 121, "magnetic_order": "none"}, "notes_on_the_results": {"notes": ["At Ag, Te1 and Te2, a coarser mesh of k-points may change the gradient by up to a quarter, or by 0.04 × 10²¹ V/m² where it is small.", "Where the asymmetry is near 1, Vzz's sign and axis say little."]}, "run_times": {"this_property": ["r²SCAN+rVV10 single point with electric field gradients, 2 runs (12 atoms): 11 s (288 k-points) and 31 s (576 k-points) on 16 vCPUs."]}}